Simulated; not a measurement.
{"material": "Cr(110) on MgAl₂O₄(001) (spinel structure)", "family": "metal films on oxides and halides", "design": {"metal": "Cr(110)", "substrate": "MgAl2O4(001)"}, "interface": "Cr(110) on MgAl₂O₄(001) (spinel structure)", "metal_structure": "bcc", "model": "A clean film on a clean face, at 0 K. It is strained to a common cell with at least six of its atoms to a layer, and never to a smaller one or a multiple of that, even where the two lattices match, so it usually meets the face at many different sites. The work of adhesion is the work to part them, or twice the metal's surface energy if that is less. The contact angle follows from it by the Young–Dupré equation.", "method": "r²SCAN+rVV10 with PAW at 450 eV, in our DFT code. The learned potential PET-MAD searched for the face's reconstruction and the film's placing, and DFT relaxed the lowest that it found, with the ceramic's lower half held and the film's outer layers rigid. There is no dipole correction. Each material's crystal and surface energy, and an insulator's band edges, were calculated once beforehand, and aren't among this design's timed runs.", "check_against_measurements": {"summary": "The work of adhesion was compared with published wetting, mostly read at second hand (Harding 1970, Ogino 1973, Li 1992, Gladkikh 2015, and others). Nearly all is of liquid drops, whose works were divided by 0.78, the median ratio of the liquids' measured tensions to the calculated surface energies. On 46 pairs, changes were 0.73 J/m² off, against 0.84 for predicting none, but changes of substrate alone were no better than predicting none, and Fe, Co and Ni on silica came out about 1 J/m² too low. So the least change is supported only for a change of metal. A single contact angle, fitted to all pairs, does better, at 0.60. Pairs that reacted in the laboratory were left out, though some are allowed here, such as Ti on MgO. The angle was not scored, and the height and the barrier are unchecked. Three pairs that were found later, on Y₂O₃ and BaTiO₃, were missed by 0.4 to 0.6 J/m², and leave those figures nearly as they are. Only 16 of the listed crystals were compared, so the rest are unchecked, as are films of Sb, Bi and compounds.", "properties": {"work of adhesion": {"bar": "missed, with an error in a change of 0.73 J/m² where at most 0.45 was allowed, and 73% of signs right where 80% were needed", "least_change_taken_as_resolved": "0.8 J/m²"}}, "failed": {"a work of adhesion's change between two substrates": "an error in a change of 0.68 J/m², against a bar of 0.45 and 0.60 for predicting no change"}}, "known_limit": "The work to part is the strained film's, while the metal's surface energy is the unstrained one. The contact angle, the cap on the work of adhesion and any interface energy therefore mix the two, and may be biased where the strain changes the film's area by over 5%, as it does in this cell. The size of that bias wasn't calculated.", "warnings": ["This face is polar, so half of its outermost plane was moved to the slab's other side. A real one may be compensated otherwise.", "To fit the cell, the film is strained by over 7% in one direction, far more than a thick film would hold. The work to part is that strained film's, while the metal's surface energy, which sets the contact angle and caps the work of adhesion, is the unstrained one.", "This method makes chromium far too magnetic, with 2.4 to 2.8 μB inside test films and a lattice constant of 2.945 Å in our DFT code, and 2.7 μB and 2.950 Å for the crystal in VASP, against a measured 0.62 μB and 2.884 Å (as quoted by Harris-Lee et al. 2021, arXiv:2103.02532). Held nonmagnetic, in cells of other strains, its surface energy was a quarter higher, and its work to part about 0.1 J/m² higher on three oxides and 1.0 higher on one nitride. So its values needn't be real chromium's.", "The pair was screened for reactions by a potential with no spin, which can miss this metal's."], "work_of_adhesion_J_per_m2": 1.16, "work_to_part_J_per_m2": 1.16, "work_to_part_before_sides_relax_J_per_m2": 1.78, "work_to_part_by_PET_MAD_J_per_m2": 1.6, "given_back_as_sides_relax_J_per_m2": {"film": 0.35, "ceramic": 0.27}, "contact_angle_degrees": 129, "metal_surface_energy_J_per_m2": 3.13, "ceramic_surface_energy_mean_of_both_faces_J_per_m2": 1.57, "first_layer_above_highest_ceramic_atom_angstrom": 2.2, "first_layer_to_nearest_ceramic_atom": {"Cr–Mg": {"least_angstrom": 2.77, "mean_angstrom": 3.22, "film_atoms": 20, "film_atoms_near_the_least": 8, "near_means_within_angstrom": 0.35}, "Cr–O": {"least_angstrom": 2.09, "mean_angstrom": 2.49, "film_atoms": 20, "film_atoms_near_the_least": 14, "near_means_within_angstrom": 0.35}, "Cr–Al": {"least_angstrom": 2.67, "mean_angstrom": 3.02, "film_atoms": 20, "film_atoms_near_the_least": 14, "near_means_within_angstrom": 0.35}}, "in_the_top_angstrom_of_a_cell_of_the_bare_face": "8 O, 3 Mg and 4 Al", "area_angstrom2": 130.2, "film_principal_strains": [0.096, -0.0313], "angle_as_laid_between_film_shortest_in_plane_bond_and_face_shortest_repeat_degrees": 38.7, "k_mesh": [3, 2, 1], "electron_barrier_with_HSE06_edges_eV": 2.32, "ceramic_HSE06_gap_on_its_mesh_eV": 7.25, "barrier_range_over_the_middle_atoms_eV": 0.85, "barrier_definition": "The bulk's HSE06 conduction edge, lined up on the electrostatic potential at the slab's middle atoms, less the slab's r²SCAN+rVV10 Fermi level. The range is the span of those atoms' line-ups. That span is between single sites of a thin, relaxed slab, and isn't the mean's error. In 173 test designs the innermost atoms alone moved the mean by at most about 0.25 eV.", "bulk_HSE06_and_r2SCAN_edges_seconds_on_16_CPUs": 7, "structure_relaxed_by_PET_MAD": {"cell_angstrom": [[5.706, 5.706, 0.0], [-11.412, 11.412, 0.0], [0.0, 0.0, 25.268]], "elements": ["Mg", "Mg", "O", "O", "O", "O", "O", "O", "O", "O", "Al", "Al", "Al", "Al", "Al", "Al", "Al", "Al", "O", "O", "O", "O", "O", "O", "O", "O", "Mg", "Mg", "Mg", "Mg", "O", "O", "O", "O", "O", "O", "O", "O", "Al", "Al", "Al", "Al", "Al", "Al", "Al", "Al", "O", "O", "O", "O", "O", "O", "O", "O", "Mg", "Mg", "Mg", "Mg", "O", "O", "O", "O", "O", "O", "O", "O", "Al", "Al", "Al", "Al", "Al", "Al", "Al", "Al", "O", "O", "O", "O", "O", "O", "O", "O", "Mg", "Mg", "Mg", "Mg", "O", "O", "O", "O", "O", "O", "O", "O", "Al", "Al", "Al", "Al", "Al", "Al", "Al", "Al", "O", "O", "O", "O", "O", "O", "O", "O", "Mg", "Mg", "Cr", "Cr", "Cr", "Cr", "Cr", "Cr", "Cr", "Cr", "Cr", "Cr", "Cr", "Cr", "Cr", "Cr", "Cr", "Cr", "Cr", "Cr", "Cr", "Cr", "Cr", "Cr", "Cr", "Cr", "Cr", "Cr", "Cr", "Cr", "Cr", "Cr", "Cr", "Cr", "Cr", "Cr", "Cr", "Cr", "Cr", "Cr", "Cr", "Cr", "Cr", "Cr", "Cr", "Cr", "Cr", "Cr", "Cr", "Cr", "Cr", "Cr", "Cr", "Cr", "Cr", "Cr", "Cr", "Cr", "Cr", "Cr", "Cr", "Cr", "Cr", "Cr", "Cr", "Cr", "Cr", "Cr", "Cr", "Cr", "Cr", "Cr", "Cr", "Cr", "Cr", "Cr", "Cr", "Cr", "Cr", "Cr", "Cr", "Cr"], "positions_angstrom": [[-1.418, 1.421, 5.718], [-7.124, 7.127, 5.718], [-0.004, 11.315, 5.502], [-5.71, 17.021, 5.502], [0.004, 5.427, 5.536], [-5.702, 11.133, 5.536], [-0.007, 8.838, 5.535], [-5.713, 14.544, 5.535], [0.0, 2.95, 5.5], [-5.706, 8.656, 5.5], [-7.097, 15.674, 5.802], [-1.391, 9.968, 5.802], [-1.378, 4.291, 5.783], [-7.084, 9.997, 5.783], [1.39, 4.299, 5.802], [-4.316, 10.005, 5.802], [1.378, 9.973, 5.784], [-4.329, 15.679, 5.784], [2.936, 5.534, 5.738], [-2.77, 11.24, 5.738], [-2.94, 5.535, 5.719], [-8.646, 11.241, 5.719], [2.767, 3.025, 5.738], [-2.94, 8.731, 5.738], [-2.769, 3.024, 5.719], [-8.475, 8.73, 5.719], [-0.001, 7.133, 6.464], [-5.707, 12.839, 6.464], [1.419, 1.432, 5.716], [-4.287, 7.138, 5.716], [1.6, 4.295, 7.634], [-4.106, 10.001, 7.634], [-4.114, 4.265, 7.608], [-9.82, 9.971, 7.608], [4.105, 4.264, 7.634], [-1.601, 9.97, 7.634], [-1.593, 4.294, 7.608], [-7.299, 10.0, 7.608], [-8.536, 14.266, 7.757], [-2.83, 8.56, 7.757], [2.826, 8.565, 7.715], [-2.88, 14.271, 7.715], [-2.826, 5.7, 7.714], [-8.533, 11.407, 7.714], [2.828, 5.705, 7.757], [-2.878, 11.411, 7.757], [-1.541, 7.128, 7.762], [-7.247, 12.835, 7.762], [4.064, 7.136, 7.731], [-1.642, 12.842, 7.731], [-4.065, 7.128, 7.731], [-9.771, 12.834, 7.731], [1.539, 7.137, 7.762], [-4.167, 12.843, 7.762], [-0.0, 9.986, 8.686], [-5.706, 15.692, 8.686], [-0.0, 4.28, 8.686], [-5.706, 9.986, 8.686], [-2.866, 8.352, 9.631], [-8.547, 14.043, 9.683], [2.845, 8.44, 9.587], [-2.841, 14.129, 9.577], [-2.863, 5.842, 9.578], [-8.55, 11.533, 9.586], [2.842, 5.93, 9.684], [-2.84, 11.618, 9.629], [-9.99, 12.817, 9.652], [-4.289, 7.116, 9.578], [1.406, 7.169, 9.647], [-4.275, 12.844, 9.625], [-1.43, 7.128, 9.625], [-7.11, 12.804, 9.646], [-1.419, 1.449, 9.649], [-7.121, 7.148, 9.577], [-0.01, 2.689, 9.868], [-5.721, 8.378, 9.77], [-0.002, 8.413, 9.786], [-5.67, 14.083, 9.796], [-0.034, 5.889, 9.794], [-5.702, 11.56, 9.784], [0.01, 0.164, 9.868], [-5.689, 5.886, 9.773], [2.785, 5.727, 11.753], [-2.826, 11.391, 11.646], [-2.906, 4.29, 10.74], [-8.505, 9.975, 10.738], [-1.348, 7.225, 11.585], [-6.941, 12.807, 11.618], [-1.33, 1.392, 11.71], [-6.996, 7.06, 11.618], [1.338, 1.46, 11.706], [-4.416, 7.208, 11.621], [1.24, 7.166, 11.616], [-4.353, 12.746, 11.583], [-0.111, 5.76, 11.659], [-5.682, 11.344, 11.651], [-5.658, 17.053, 11.791], [0.014, 11.436, 11.655], [-0.019, 8.63, 11.654], [-5.589, 14.212, 11.661], [-0.044, 2.918, 11.793], [-5.716, 8.541, 11.648], [1.209, 4.384, 11.873], [-4.352, 9.986, 11.736], [1.174, 10.048, 11.769], [-4.386, 15.634, 11.794], [-1.346, 9.986, 11.741], [-6.907, 15.586, 11.875], [-1.313, 4.336, 11.791], [-6.873, 9.927, 11.756], [-2.874, 8.578, 11.651], [2.921, 2.843, 11.75], [0.025, 2.675, 14.517], [3.056, 5.632, 14.621], [-1.772, 4.84, 13.786], [0.896, 7.528, 13.856], [-4.586, 7.301, 13.832], [-1.264, 9.966, 13.861], [-6.659, 9.696, 13.818], [-4.273, 12.821, 13.796], [-9.469, 12.251, 13.715], [-6.392, 14.976, 13.987], [2.656, 2.907, 14.619], [-0.01, 0.168, 14.524], [0.694, 4.983, 13.983], [-1.924, 2.006, 13.72], [-1.42, 7.139, 13.802], [-4.745, 4.564, 13.824], [-4.427, 9.991, 13.851], [-6.853, 7.004, 13.825], [-6.591, 12.45, 13.852], [-9.612, 9.413, 13.788], [1.445, 4.258, 15.993], [-1.384, 1.376, 16.014], [-0.768, 6.458, 15.753], [-3.719, 3.709, 15.672], [-3.029, 8.75, 15.65], [-5.894, 5.871, 15.746], [-5.218, 10.963, 15.725], [-8.009, 8.017, 15.629], [-7.341, 13.008, 15.837], [-10.138, 10.183, 15.813], [1.391, 1.467, 16.017], [4.272, 4.288, 15.992], [-1.263, 4.071, 15.813], [1.648, 6.951, 15.836], [-3.42, 6.271, 15.622], [-0.477, 8.998, 15.728], [-5.532, 8.404, 15.748], [-2.709, 11.258, 15.655], [-7.685, 10.55, 15.67], [-4.924, 13.499, 15.751], [0.147, 2.704, 17.685], [3.0, 5.557, 17.685], [-2.136, 4.986, 17.685], [0.717, 7.839, 17.685], [-4.418, 7.269, 17.685], [-1.565, 10.122, 17.685], [-6.7, 9.551, 17.685], [-3.847, 12.404, 17.685], [-8.983, 11.834, 17.685], [-6.13, 14.687, 17.685], [2.715, 2.989, 17.685], [-0.138, 0.136, 17.685], [0.432, 5.272, 17.685], [-2.421, 2.419, 17.685], [-1.85, 7.554, 17.685], [-4.703, 4.701, 17.685], [-4.133, 9.836, 17.685], [-6.986, 6.983, 17.685], [-6.415, 12.119, 17.685], [-9.268, 9.266, 17.685], [1.573, 4.13, 19.768], [-1.28, 1.277, 19.768], [-0.709, 6.413, 19.768], [-3.562, 3.56, 19.768], [-2.992, 8.695, 19.768], [-5.845, 5.842, 19.768], [-5.274, 10.978, 19.768], [-8.127, 8.125, 19.768], [-7.556, 13.26, 19.768], [-10.409, 10.407, 19.768], [1.288, 1.563, 19.768], [4.141, 4.416, 19.768], [-0.994, 3.845, 19.768], [1.859, 6.698, 19.768], [-3.277, 6.128, 19.768], [-0.424, 8.981, 19.768], [-5.559, 8.41, 19.768], [-2.706, 11.263, 19.768], [-7.842, 10.692, 19.768], [-4.989, 13.545, 19.768]]}, "structure_relaxed_by_DFT": {"cell_angstrom": [[5.706, 5.706, 0.0], [-11.412, 11.412, 0.0], [0.0, 0.0, 25.268]], "elements": ["Mg", "Mg", "O", "O", "O", "O", "O", "O", "O", "O", "Al", "Al", "Al", "Al", "Al", "Al", "Al", "Al", "O", "O", "O", "O", "O", "O", "O", "O", "Mg", "Mg", "Mg", "Mg", "O", "O", "O", "O", "O", "O", "O", "O", "Al", "Al", "Al", "Al", "Al", "Al", "Al", "Al", "O", "O", "O", "O", "O", "O", "O", "O", "Mg", "Mg", "Mg", "Mg", "O", "O", "O", "O", "O", "O", "O", "O", "Al", "Al", "Al", "Al", "Al", "Al", "Al", "Al", "O", "O", "O", "O", "O", "O", "O", "O", "Mg", "Mg", "Mg", "Mg", "O", "O", "O", "O", "O", "O", "O", "O", "Al", "Al", "Al", "Al", "Al", "Al", "Al", "Al", "O", "O", "O", "O", "O", "O", "O", "O", "Mg", "Mg", "Cr", "Cr", "Cr", "Cr", "Cr", "Cr", "Cr", "Cr", "Cr", "Cr", "Cr", "Cr", "Cr", "Cr", "Cr", "Cr", "Cr", "Cr", "Cr", "Cr", "Cr", "Cr", "Cr", "Cr", "Cr", "Cr", "Cr", "Cr", "Cr", "Cr", "Cr", "Cr", "Cr", "Cr", "Cr", "Cr", "Cr", "Cr", "Cr", "Cr", "Cr", "Cr", "Cr", "Cr", "Cr", "Cr", "Cr", "Cr", "Cr", "Cr", "Cr", "Cr", "Cr", "Cr", "Cr", "Cr", "Cr", "Cr", "Cr", "Cr", "Cr", "Cr", "Cr", "Cr", "Cr", "Cr", "Cr", "Cr", "Cr", "Cr", "Cr", "Cr", "Cr", "Cr", "Cr", "Cr", "Cr", "Cr", "Cr", "Cr"], "positions_angstrom": [[-1.418, 1.421, 5.718], [-7.124, 7.127, 5.718], [-0.004, 11.315, 5.502], [-5.71, 17.021, 5.502], [0.004, 5.427, 5.536], [-5.702, 11.133, 5.536], [-0.007, 8.838, 5.535], [-5.713, 14.544, 5.535], [0.0, 2.95, 5.5], [-5.706, 8.656, 5.5], [-7.097, 15.674, 5.802], [-1.391, 9.968, 5.802], [-1.378, 4.291, 5.783], [-7.084, 9.997, 5.783], [1.39, 4.299, 5.802], [-4.316, 10.005, 5.802], [1.378, 9.973, 5.784], [-4.329, 15.679, 5.784], [2.936, 5.534, 5.738], [-2.77, 11.24, 5.738], [-2.94, 5.535, 5.719], [-8.646, 11.241, 5.719], [2.767, 3.025, 5.738], [-2.94, 8.731, 5.738], [-2.769, 3.024, 5.719], [-8.475, 8.73, 5.719], [-0.001, 7.133, 6.464], [-5.707, 12.839, 6.464], [1.419, 1.432, 5.716], [-4.287, 7.138, 5.716], [1.6, 4.295, 7.634], [-4.106, 10.001, 7.634], [-4.114, 4.265, 7.608], [-9.82, 9.971, 7.608], [4.105, 4.264, 7.634], [-1.601, 9.97, 7.634], [-1.593, 4.294, 7.608], [-7.299, 10.0, 7.608], [-8.536, 14.266, 7.757], [-2.83, 8.56, 7.757], [2.826, 8.565, 7.715], [-2.88, 14.271, 7.715], [-2.826, 5.7, 7.714], [-8.533, 11.407, 7.714], [2.828, 5.705, 7.757], [-2.878, 11.411, 7.757], [-1.541, 7.128, 7.762], [-7.247, 12.835, 7.762], [4.064, 7.136, 7.731], [-1.642, 12.842, 7.731], [-4.065, 7.128, 7.731], [-9.771, 12.834, 7.731], [1.539, 7.137, 7.762], [-4.167, 12.843, 7.762], [0.0, 9.986, 8.686], [-5.706, 15.692, 8.686], [0.0, 4.28, 8.686], [-5.706, 9.986, 8.686], [-2.869, 8.35, 9.627], [-8.528, 14.048, 9.658], [2.82, 8.444, 9.582], [-2.838, 14.132, 9.59], [-2.868, 5.84, 9.59], [-8.527, 11.528, 9.582], [2.82, 5.924, 9.659], [-2.838, 11.621, 9.627], [-9.997, 12.828, 9.634], [-4.293, 7.107, 9.585], [1.407, 7.162, 9.653], [-4.279, 12.847, 9.634], [-1.429, 7.124, 9.634], [-7.114, 12.809, 9.653], [-1.416, 1.437, 9.634], [-7.12, 7.158, 9.585], [-0.03, 2.704, 9.782], [-5.716, 8.38, 9.78], [-0.012, 8.413, 9.796], [-5.657, 14.077, 9.799], [-0.05, 5.894, 9.799], [-5.695, 11.558, 9.795], [0.028, 0.148, 9.782], [-5.697, 5.885, 9.78], [2.859, 5.722, 11.73], [-2.834, 11.387, 11.606], [-2.891, 4.273, 10.768], [-8.522, 9.992, 10.767], [-1.354, 7.242, 11.625], [-6.925, 12.826, 11.656], [-1.311, 1.382, 11.54], [-6.989, 7.072, 11.647], [1.31, 1.471, 11.539], [-4.424, 7.193, 11.647], [1.217, 7.145, 11.656], [-4.354, 12.729, 11.625], [-0.096, 5.724, 11.649], [-5.697, 11.357, 11.65], [-5.63, 17.106, 11.689], [0.019, 11.416, 11.649], [-0.01, 8.614, 11.65], [-5.61, 14.247, 11.649], [-0.076, 2.865, 11.689], [-5.726, 8.555, 11.649], [1.197, 4.37, 11.836], [-4.368, 9.954, 11.77], [1.174, 10.024, 11.795], [-4.397, 15.637, 11.84], [-1.34, 10.017, 11.77], [-6.904, 15.601, 11.836], [-1.31, 4.334, 11.84], [-6.881, 9.948, 11.794], [-2.873, 8.585, 11.606], [2.847, 2.836, 11.73], [0.234, 2.613, 14.42], [3.046, 5.511, 14.488], [-1.813, 4.76, 13.891], [0.975, 7.478, 13.952], [-4.321, 7.149, 13.845], [-1.47, 10.043, 13.89], [-6.911, 9.839, 13.886], [-4.149, 12.63, 13.865], [-9.203, 12.047, 14.103], [-6.455, 15.022, 14.057], [2.659, 3.048, 14.487], [-0.235, 0.24, 14.42], [0.748, 4.949, 14.057], [-2.21, 2.219, 14.102], [-1.557, 7.342, 13.865], [-4.504, 4.428, 13.886], [-4.237, 9.928, 13.89], [-7.091, 7.117, 13.846], [-6.682, 12.494, 13.953], [-9.6, 9.505, 13.891], [1.559, 4.128, 16.358], [-1.292, 1.308, 16.342], [-0.655, 6.351, 16.118], [-3.5, 3.506, 16.096], [-2.969, 8.674, 16.032], [-5.825, 5.826, 16.044], [-5.341, 11.051, 16.078], [-8.193, 8.192, 16.038], [-7.561, 13.286, 16.23], [-10.436, 10.419, 16.203], [1.29, 1.546, 16.342], [4.146, 4.432, 16.358], [-0.977, 3.847, 16.203], [1.854, 6.686, 16.23], [-3.221, 6.075, 16.038], [-0.366, 8.92, 16.078], [-5.589, 8.441, 16.045], [-2.74, 11.299, 16.033], [-7.914, 10.76, 16.096], [-5.052, 13.621, 16.118], [0.142, 2.71, 18.265], [2.995, 5.564, 18.265], [-2.14, 4.993, 18.265], [0.713, 7.846, 18.265], [-4.423, 7.275, 18.265], [-1.57, 10.128, 18.265], [-6.705, 9.558, 18.265], [-3.852, 12.411, 18.265], [-8.988, 11.84, 18.265], [-6.134, 14.693, 18.265], [2.71, 2.996, 18.266], [-0.143, 0.143, 18.266], [0.428, 5.278, 18.266], [-2.426, 2.425, 18.266], [-1.855, 7.561, 18.266], [-4.708, 4.708, 18.266], [-4.137, 9.843, 18.266], [-6.99, 6.99, 18.266], [-6.42, 12.125, 18.266], [-9.273, 9.272, 18.266], [1.569, 4.137, 20.348], [-1.284, 1.284, 20.348], [-0.714, 6.419, 20.348], [-3.567, 3.566, 20.348], [-2.996, 8.702, 20.348], [-5.849, 5.849, 20.348], [-5.279, 10.984, 20.348], [-8.132, 8.131, 20.348], [-7.561, 13.267, 20.348], [-10.414, 10.414, 20.348], [1.284, 1.569, 20.348], [4.136, 4.422, 20.348], [-0.999, 3.852, 20.348], [1.854, 6.705, 20.348], [-3.281, 6.134, 20.348], [-0.428, 8.987, 20.348], [-5.564, 8.416, 20.348], [-2.711, 11.27, 20.348], [-7.846, 10.699, 20.348], [-4.993, 13.552, 20.348]]}, "run_times": ["search of a film's placings with PET-MAD (192 atoms): 255 s on 16 vCPUs (AMD EPYC).", "r²SCAN+rVV10 relaxation of a slab in our DFT code (192 atoms): 1,280 s on 60 vCPUs (AMD EPYC).", "r²SCAN+rVV10 relaxation of a slab in our DFT code, 6 runs (80 to 112 atoms): 74 to 405 s each on 16 vCPUs (AMD EPYC, Intel Xeon).", "r²SCAN+rVV10 levels of a slab in our DFT code (192 atoms): 114 s on 60 vCPUs (Intel Xeon)."]}